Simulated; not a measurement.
{"formula": "MgCoCr4O8", "space_group": "I-4m2", "property": "band gap and magnetic moments under pressure", "method": {"name": "r²SCAN+U (U = 2.3 eV on Co and 1 eV on Cr), from cells of slightly less and more volume with the shape and atoms relaxed, at 0 K", "program": "dft", "known_error": "In our tests of r²SCAN on nine mostly stiff crystals without moments, the gap's dE/d ln V was on average 1.0 eV from the measured one and its dE/dP 7 meV per GPa, though a soft crystal's error per GPa can be many times that, and those tests say nothing of a magnet's slopes."}, "notes": ["The remaining notes are on the crystal's structure and ground state.", "In our tests on oxides, the gap in r²SCAN with a U missed measured ones by 0.5 eV on average, and was about as often too wide as too narrow.", "r²SCAN+U can choose the wrong magnetic order, or give one to a crystal that really has none."], "caution": "Some of these results are doubtful; see the notes after them.", "structure": {"cell": {"a": 5.915, "c": 8.311}, "sites": [["Mg", "2a", 0, 0, 0], ["Co", "2c", 0, 0.5, 0.25], ["Cr", "8i", 0.2504, 0, 0.3743], ["O", "8i", 0.2263, 0, 0.6139], ["O", "8i", 0.2734, 0, 0.1347]], "relaxed_in": "r²SCAN+U (U = 2.3 eV on Co and 1 eV on Cr)", "starting_structure": "a calculated one from the Open Quantum Materials Database"}, "values": {"gap_slope_with_pressure_meV_per_GPa": 1.7, "gap_slope_with_log_volume_eV": -0.33, "least_direct_gap_slope_with_log_volume_eV": -0.31, "log_moment_slope_with_log_volume": 0.21, "hydrostatic_bulk_modulus_GPa": 192}, "ground_state": {"method": "r²SCAN+U", "program": "dft", "energy_above_hull_meV_per_atom": 1, "band_gap_eV": 3.02, "magnetic_order": "antiferromagnetic"}, "notes_on_the_results": {"notes": ["With 2% less and more volume (steps of 0.02 in ln V), and the shape and atoms relaxed, in the same magnetic order, the pressure changes by +4.01 and −3.68 GPa, which is a bulk modulus of 192 GPa. Each 1% of volume changes a by 0.32% and c by 0.36%.", "The r²SCAN+U gap changes by +6 meV when squeezed and by −8 meV when stretched, so dE/d ln V is −0.33 eV and dE/dP is 1.7 meV per GPa.", "The least direct gap changes by +5 meV when squeezed and by −7 meV when stretched, so its dE/d ln V is −0.31 eV and its dE/dP is 1.6 meV per GPa.", "The integral of the spin density's size, which is 1.07 μB per atom, changes by −0.42% when squeezed and by +0.42% when stretched, so d ln m/d ln V is 0.21.", "A slope of under 1 eV in the volume is within the method's error, so even its sign is unsure.", "The remaining notes are on the crystal's structure and ground state.", "The crystal's structure is within 0.1 Å of space group F-43m.", "In rougher runs, whose k-points may differ, another magnetic order has nearly the lowest one's energy, and a gap in r²SCAN+U that is about 0.3 eV narrower.", "In its magnetic order, a distortion strains the crystal by up to 0.4% and shifts atoms by up to 0.01 Å, which is averaged out in the structure that is given."]}, "run_times": {"this_property": ["r²SCAN+U relaxation in a fixed cell, 7 runs (28 atoms, 192 k-points, spin-polarised): from 82 s (2 steps) to 3.9 min (4 steps) on 16 vCPUs (AMD EPYC), summing to 19 min.", "r²SCAN+U single point with band energies, 3 runs (28 atoms, 192 k-points, bands at 41 k-points, spin-polarised): 52 to 76 s each on 16 vCPUs (AMD EPYC), summing to 3.1 min.", "Together these used 5.9 vCPU-hours."]}}